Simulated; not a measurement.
{"formula": "HfMn2Al5", "space_group": "I4/mmm", "property": "optical response and colour of a metal", "method": {"name": "r²SCAN", "program": "dft", "known_error": "In our tests on 21 metals, its reflectance near 633 nm missed the measured one by 4 percentage points in the median, but by 19 to 28 in copper, TiN and AuAl₂, and in an earlier test by 38 in VN."}, "notes": ["The spectrum is that of independent particles, without local fields or spin–orbit coupling. The free electrons' damping isn't calculated, but taken as 0.1 eV. The transitions between bands are smeared by 0.1 eV, and their lifetimes, which would smooth peaks and dips, are left out.", "A reflectance is a flat surface's at normal incidence, and the colour is that of its mirror reflection in daylight. They and ε are means over polarisations. The film is free-standing and has that mean ε, and the sunlight is AM1.5G. The sphere is far smaller than the wavelength, and a value for a range is a mean over photon energy.", "These are the figures of the magnetic order that is given, and can change much with that order. The plasma energy and colour can be far off if the moments are false.", "The lowest plasmon is taken as the first energy at which ε₁ rises through zero with an ε₂ under 2, or under 5 if that zero is sharp. The strongest peak of energy loss can lie far higher. Over 8 eV ε₁ often grazes zero, so the plasmon can be many eV wide, and another zero could have counted. Its energy hasn't been tested against measurement.", "The remaining notes are on the crystal's structure and ground state.", "r²SCAN can give a metal moments that are too large, or that the real one lacks, and can choose the wrong order."], "structure": {"cell": {"a": 3.957, "c": 15.503}, "sites": [["Hf", "2a", 0, 0, 0], ["Mn", "4e", 0, 0, 0.2431], ["Al", "2b", 0, 0, 0.5], ["Al", "8g", 0, 0.5, 0.1375]], "relaxed_in": "r²SCAN", "starting_structure": "a calculated one from the Open Quantum Materials Database"}, "values": {"unscreened_plasma_energy_of_free_electrons_eV": 3.23, "least_unscreened_plasma_energy_over_polarisations_eV": 2.25, "polarisation_of_plasmon_and_onset": "across c", "lowest_plasmon_eV": 17.08, "interband_onset_eV": null, "reflectance_percent": {"450 nm": 53, "550 nm": 53, "633 nm": 56, "650 nm": 56}, "permittivity_at_633_nm": {"ε1": 3.4, "ε2": 26}, "interband_ε2": {"0.5 eV": 52, "0.75 eV": 34, "1 eV": 33, "1.25 eV": 36, "1.5 eV": 26, "2 eV": 25, "3 eV": 17, "5 eV": 11}, "colour_CIELAB": {"L*": 79, "a*": 1, "b*": 1, "C*": 1}, "sunlight_absorbed_by_an_opaque_piece_percent": 44, "daylight_through_a_10_nm_film_percent": 19, "width_of_hyperbolic_range_eV": 0.0, "absorption_of_a_small_sphere_in_water_um2_per_um3": {"400 to 700 nm": 12, "700 to 1350 nm": 4.2}, "mean_interband_ε2_from_800_to_2500_nm": 34}, "ground_state": {"method": "r²SCAN", "program": "dft", "energy_above_hull_meV_per_atom": 0, "magnetic_order": "ferromagnetic"}, "notes_on_the_results": {"notes": ["The free electrons' plasma energy is 3.23 eV (3.6 across c and 2.3 along c). The plasmon is given for light polarised across c, where the crystal conducts best. That polarisation's ε₁ first rises through zero at 0.74 eV, but with an ε₂ of 34 that is too damped to count as a plasmon. The lowest zero that is sharp, or has little loss, is the plasmon at 17.08 eV.", "For light polarised across c, the ε₂ of the transitions between bands is already over 1 at 0.3 eV, the lowest energy that is looked at, so no onset is given. A clear window, in which it stays under 1 just above the plasmon, is looked for only where the plasmon lies under 5 eV.", "The absorption of a small sphere of it in water has no strong, clear peak between 0.5 and 5 eV, but rises to 48 μm² per μm³ by 5 eV. The sphere's plasmon needs ε₁ near −3.5 and a small ε₂.", "From 3.21 eV to 4.17 eV, ε₁ is negative for one polarisation and positive for another, and that is the widest of several such stretches. But to count as hyperbolic it has to be larger in size than ε₂ in both, and no such range is 0.05 eV wide. Within that stretch it comes nearest at 3.48 eV, where ε is 0.97 + 15i across c and −3.5 + 15i along c."]}, "run_times": {"this_property": ["r²SCAN single point with independent-particle optics (8 atoms, 784 k-points, 392-point k-mesh for the optics, 93 bands, k·p interpolation between the k-points, spin-polarised): 80 s on 4 vCPUs (AMD EPYC)."]}}